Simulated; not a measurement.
{"formula": "LiBi3S5", "space_group": "C2/m", "property": "orbital make-up of the electronic states", "method": {"name": "r²SCAN, with Löwdin's projections of the states", "program": "our DFT code", "known_error": "In our tests on 61 crystals, our DFT code and VASP agreed within 0.05 eV on a centre and 1 point on a share nine times in ten, but another choice of orbitals often changes a share by 10 to 60% of itself, and typically moves a centre by 0.1 eV, or by 0.3 for an early metal's d and 0.7 for a metal's p."}, "notes": ["Our DFT code projects the states on free atoms' orbitals, made orthogonal by Löwdin's method, and our own script averages over energy, so counts and shares are approximate.", "A shell's centre is the mean energy of the middle 80% of its filled states, over all its element's atoms, and its marks are the means around their 10% and 90% points. Its count includes its share of the bonds, so a formally empty shell has one too.", "Energies are from the valence-band top, and states are counted down to −17 eV. A shell may have gaps between its marks, so its centre is a mean and needn't be a level. Weight in a distant band can pull a mark far out, and the centre too.", "The shares of the highest filled and the lowest empty state are means over any states that are degenerate with them. Those within 0.3 eV can differ, since a flatter band nearby can outweigh that state.", "The rest of the states lies in shells that aren't named, such as most elements' outer s, or in no orbital, as between the atoms. Most metals' empty p shells aren't projected on, so their neighbours' counts and shares take in part of that weight.", "These states are calculated without spin–orbit coupling, which would split Bi 6p.", "The remaining notes are on the crystal's structure and ground state.", "Without spin–orbit coupling, the gap in r²SCAN of a compound of Pb, Bi or Po can be far wider than the real one, as it is in PbTe and Bi₂Te₃.", "With spin–orbit coupling a gap in r²SCAN is usually too narrow, so it needn't be nearer the real one than the gap without."], "structure": {"cell": {"a": 13.141, "b": 4.006, "c": 16.744, "beta": 94.5}, "sites": [["Li", "2a", 0, 0, 0], ["Li", "2d", 0, 0.5, 0.5], ["Bi", "4i", 0.0223, 0, 0.2814], ["Bi", "4i", 0.2395, 0, 0.6061], ["Bi", "4i", 0.2816, 0, 0.1054], ["S", "4i", 0.0725, 0, 0.8645], ["S", "4i", 0.1313, 0, 0.4477], ["S", "4i", 0.3447, 0, 0.7547], ["S", "4i", 0.3535, 0, 0.9666], ["S", "4i", 0.3995, 0, 0.3553]], "relaxed_in": "r²SCAN", "starting_structure": "a calculated one from the Open Quantum Materials Database"}, "values": {"filled_shells": {"Bi 6s": {"electrons_per_atom": 1.9, "centre_eV": -9.93, "lower_mark_eV": -13.5, "upper_mark_eV": -3.1}, "Bi 6p": {"electrons_per_atom": 2.2, "centre_eV": null, "lower_mark_eV": null, "upper_mark_eV": -1.8}, "S 3p": {"electrons_per_atom": 4.7, "centre_eV": -2.12, "lower_mark_eV": -4.7, "upper_mark_eV": -0.6}}, "shares_within_0.3_eV_of_the_valence_band_top_percent": {"S 3p": 82, "Bi 6s": 14, "Bi 6p": 2, "the rest": 2}, "shares_within_0.3_eV_of_the_conduction_band_bottom_percent": {"Bi 6p": 67, "S 3p": 12, "Bi 6s": 1, "the rest": 19}, "shares_of_the_highest_filled_state_percent": {"S 3p": 81, "Bi 6s": 15, "Bi 6p": 2, "the rest": 2}, "shares_of_the_lowest_empty_state_percent": {"Bi 6p": 71, "S 3p": 6, "Bi 6s": 1, "the rest": 22}}, "ground_state": {"method": "r²SCAN", "program": "our DFT code", "energy_above_hull_meV_per_atom": 0, "magnetic_order": "none"}, "notes_on_the_results": {"notes": ["Part of Bi 6p lies far down, among the s bands, which pull its lower mark down to −12.1 eV, and can pull its centre too, which comes out at −4.18 eV, so neither is given as a value."]}, "run_times": {"this_property": ["Our DFT code, r²SCAN single point with density of states (18 atoms, 147 k-points, 900-point k-mesh for the density of states): 54 s on 16 vCPUs (AMD EPYC)."]}}